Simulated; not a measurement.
{"formula": "Sr3B2N4", "space_group": "P2_12_12_1", "property": "relaxed structure and formation energy", "method": {"name": "r²SCAN", "program": "dft", "known_error": "On compounds other than oxides and halides in our tests, it missed measured formation enthalpies by 0.06 eV per atom and volumes by 1.6% on average. Its competing phases and elements may have used any of our builds. Put on one zero, their energies agreed within 0.13 meV per atom in nine of ten, but about one magnetic run in fifty ended in another state."}, "notes": ["A learned potential took the relaxation's first steps, and DFT finished it. No distortion of lower symmetry was looked for, except any that an order of spins or orbitals brings, so the crystal may be unstable against one.", "The hull is built from a list of measured and predicted phases of these elements, in the same method. Most of those were relaxed by a learned potential and then loosely by DFT, which in a few left the potential's cell as it was.", "A label such as Sr1 counts that element's sites, in the structure's order.", "The formation energy is relative to fcc Sr (ferromagnetic in r²SCAN, unlike the real metal; the moments lower that metal by about 8 meV per Sr atom), α-rhombohedral B and N₂ molecules.", "The gap in r²SCAN is typically 20 to 30% too narrow, by our tests."], "values": {"formation_energy_eV_per_atom": -1.288, "energy_above_hull_meV_per_atom": 0, "cohesive_energy_eV_per_atom": 5.39, "band_gap_eV": 3.27, "gap_is_direct": false, "least_direct_gap_eV": 3.32, "density_g_per_cm3": 3.86, "volume_Å3_per_atom": 16.29, "magnetic_order": "none", "dimensions_of_bonding": 3, "is_polar": false, "nearest_neighbours_Å": {"B–N": 1.33, "Sr–N": 2.53}, "neighbours": {"Sr1": "6 N at 2.67 to 2.77 Å [SrN₆ octahedron, angles 80 to 100°]", "Sr2": "6 N (4 at 2.53 to 2.66 and 2 at 3.00 to 3.01 Å) and 2 B at 2.76 and 2.77 Å [1 more B at 3.07 Å]", "Sr3": "5 N at 2.55 to 2.88 Å and 2 B at 2.72 and 2.79 Å [1 more B at 2.90 Å]", "B1 and B2": "2 N at 1.33 to 1.35 Å (169 to 174° apart)", "N1, N2 and N3": "1 B at 1.33 to 1.34 Å and 4 Sr at 2.53 to 3.01 Å", "N4": "1 B at 1.35 Å and 5 Sr at 2.55 to 3.00 Å"}, "shortest_distances_of_other_pairs_Å": {"Sr–Sr": 3.78}, "lowest_mixture_of_other_formulas": [{"formula": "Sr3BN3", "space_group": "P4/mmm", "share_of_atoms": 0.778, "formation_energy_eV_per_atom": -1.109, "structure_is_by_analogy": true}, {"formula": "BN", "space_group": "P6_3/mmc", "share_of_atoms": 0.222, "formation_energy_eV_per_atom": -1.379, "structure_is_from": "the Materials Project"}], "energy_above_that_mixture_meV_per_atom": -119}, "measured": ["Measured on Sr3B2N4 (α, cubic, Im-3m): density 3.8 g/cm³ (calculated from X-ray cell)."], "structure": {"cell": {"a": 3.972, "b": 10.709, "c": 13.785}, "sites": [["Sr", "4a", 0.0979, 0.1892, 0.3866], ["Sr", "4a", 0.1464, 0.4545, 0.8282], ["Sr", "4a", 0.2187, 0.344, 0.0926], ["B", "4a", 0.0906, 1.0001, 0.0207], ["B", "4a", 0.239, 0.1364, 0.7602], ["N", "4a", 0.0804, 0.3953, 0.4952], ["N", "4a", 0.0925, 0.2461, 0.7425], ["N", "4a", 0.1375, 0.9755, 0.2843], ["N", "4a", 0.2074, 0.1166, 0.0372]], "relaxed_in": "r²SCAN", "before_relaxation": {"source": "a calculated one from the Open Quantum Materials Database", "space_group": "P2_12_12_1", "cell": {"a": 3.963, "b": 10.685, "c": 13.75}, "sites": [["Sr", "4a", 0.0969, 0.1876, 0.3868], ["Sr", "4a", 0.1459, 0.4574, 0.8278], ["Sr", "4a", 0.2241, 0.3434, 0.0922], ["B", "4a", 0.0945, 1, 0.021], ["B", "4a", 0.2389, 0.14, 0.7603], ["N", "4a", 0.079, 0.3945, 0.4945], ["N", "4a", 0.0894, 0.2499, 0.7415], ["N", "4a", 0.1366, 0.9728, 0.2849], ["N", "4a", 0.2157, 0.1169, 0.037]]}}, "notes_on_the_results": {"notes": ["Through its 6 N, Sr1 shares edges with 6 Sr, and corners with 6 Sr (Sr–N–Sr 90 to 165°). Through its 6 N, Sr2 shares edges with 6 Sr, and corners with 8 Sr (Sr–N–Sr 90 to 174°). Through its 5 N, Sr3 shares edges with 4 Sr, and corners with 10 Sr (Sr–N–Sr 94 to 174°). That count leaves out B.", "Another structure of this formula, one from the Materials Project in space group Pm-3m, lies 7 meV per atom above the crystal.", "The relaxed crystal is itself among the listed phases, one from OQMD.", "No moments survive from a start with parallel spins.", "The band gap is indirect, from a point near k = (0.27, 0.34, 0.01) to Γ. The least direct gap lies at Γ. Here k is in the reciprocal axes of the conventional cell."]}, "run_times": {"relaxation_and_ground_state": ["The learned potential PET-MAD, first guess at the structure, which DFT may not use (36 atoms): 12 s on 4 vCPUs (AMD EPYC).", "r²SCAN single point, 2 runs (36 atoms): 13 s (72 k-points) and 19 s (20 k-points, spin-polarised) on 16 vCPUs (AMD EPYC).", "r²SCAN relaxation (36 atoms, 20 k-points, 5 steps): 16 s on 16 vCPUs (AMD EPYC).", "r²SCAN single point with band energies, 4 runs (36 atoms, 20 k-points): from 16 s (bands at 21 k-points) to 39 s (bands at 65 k-points) on 16 vCPUs (AMD EPYC), summing to 93 s.", "Together these used 38 vCPU-minutes."]}}